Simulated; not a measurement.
{"material": "amorphous Co₆₀Y₂₂Fe₁₈", "nominal_atomic_percent": {"Co": 60.0, "Fe": 18.0, "Y": 22.0}, "how_its_cells_were_made": "The learned potential PET-OMat-S 1.0 cooled 4 melts of about 100 atoms (starting temperature 1600 to 1700 K) at 12 to 13 K/ps, with its pressure corrected to DFT's, to 45% of their starting temperature, and then to 300 K in a few ps. VASP, in r²SCAN at one k-point, with collinear spin from a ferromagnetic start, then relaxed each glass's atoms and volume at 0 K. So fast a quench leaves more disorder than a real glass has, and the composition may really crystallise or unmix.", "cell": "Number 1 of 4. One cell's values scatter about the glass's.", "atoms_in_the_cell": {"Co": 60, "Fe": 18, "Y": 22}, "structure": {"method": "A learned potential's quench, relaxed in r²SCAN by VASP.", "cubic_cell_side_angstrom": 11.481, "positions_angstrom": {"Co": [[2.64, 9.03, 3.98], [8.56, 6.4, 6.98], [3.34, 2.45, 7.86], [11.38, 4.76, 10.37], [10.26, 0.4, 10.43], [0.41, 8.96, 4.67], [4.32, 8.83, 10.77], [2.05, 8.86, 9.71], [10.4, 3.96, 4.13], [6.48, 7.91, 6.97], [8.34, 10.81, 3.67], [8.21, 3.55, 7.46], [3.08, 2.54, 2.96], [4.22, 10.81, 4.99], [7.92, 1.22, 7.24], [6.76, 3.7, 3.29], [0.66, 10.78, 8.67], [4.34, 8.3, 5.62], [5.99, 11.12, 3.22], [9.47, 4.19, 9.19], [4.37, 6.8, 9.57], [6.42, 9.47, 5.02], [8.61, 7.11, 11.45], [2.69, 4.86, 2.95], [10.08, 2.53, 11.17], [0.62, 7.05, 9.97], [1.12, 8.62, 0.41], [5.74, 2.92, 7.77], [3.71, 6.85, 3.17], [6.9, 4.39, 0.74], [10.2, 6.22, 4.83], [1.65, 11.06, 4.64], [2.19, 1.13, 1.14], [6.03, 10.99, 10.63], [5.14, 10.11, 7.0], [8.34, 4.73, 5.25], [1.53, 3.01, 6.67], [6.13, 0.36, 8.32], [1.08, 1.3, 3.18], [10.85, 6.51, 0.35], [9.15, 4.75, 11.41], [6.72, 2.86, 5.54], [9.87, 6.47, 9.41], [7.54, 10.22, 7.19], [3.02, 3.38, 0.8], [9.36, 0.19, 5.66], [8.45, 8.34, 8.34], [9.77, 10.54, 7.88], [6.5, 4.96, 6.81], [4.78, 6.33, 7.33], [1.01, 10.85, 11.06], [8.06, 10.83, 9.48], [1.2, 10.26, 2.25], [9.06, 2.47, 5.35], [3.19, 10.65, 0.38], [7.22, 8.99, 2.56], [11.46, 10.78, 6.31], [5.08, 1.66, 4.06], [2.78, 1.54, 5.01], [7.56, 1.56, 3.51]], "Fe": [[1.84, 0.66, 7.02], [11.27, 0.63, 1.17], [2.5, 9.76, 6.46], [7.32, 9.07, 11.19], [4.81, 4.4, 2.18], [1.26, 3.66, 4.41], [10.82, 10.93, 3.82], [4.94, 8.93, 3.3], [6.74, 0.28, 5.47], [3.71, 8.39, 8.02], [5.38, 10.06, 1.18], [8.52, 2.93, 1.66], [9.97, 1.63, 3.26], [3.43, 11.28, 2.81], [3.17, 8.69, 1.66], [0.04, 1.63, 5.28], [6.04, 9.17, 9.03], [4.69, 1.14, 6.52]], "Y": [[3.6, 11.29, 9.19], [6.26, 6.55, 4.46], [2.29, 5.25, 8.55], [5.22, 1.61, 1.2], [8.81, 5.75, 2.47], [2.22, 6.61, 5.54], [2.54, 6.1, 0.27], [1.41, 2.19, 10.17], [10.54, 1.72, 8.02], [7.08, 6.0, 9.38], [10.9, 4.75, 6.92], [4.68, 3.9, 10.25], [9.08, 8.71, 5.29], [5.74, 7.03, 1.02], [0.24, 3.64, 1.61], [10.28, 9.16, 10.28], [4.14, 3.98, 5.41], [8.26, 0.09, 1.0], [7.62, 2.27, 9.99], [0.03, 8.15, 7.45], [0.74, 6.9, 2.84], [9.98, 8.93, 1.96]]}}, "density": {"method": "The volume that VASP's r²SCAN gave after the learned potential's quench.", "known_error": "Against 31 measured amorphous metals it was 3% high on average, and its root-mean-square error in a change was 9%.", "g_per_cm3": 7.13}}